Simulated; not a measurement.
{"formula": "AcCoIrO6", "space_group": "P312", "property": "band gap", "method": {"name": "HSE06, without phonons or spin–orbit coupling", "program": "dft", "known_error": "In our one test on a magnet of a 4d or 5d metal HSE06's gap was about 2 eV wider than the measured one, and in 44 magnetic insulators of 3d metals it missed by 0.7 eV on average."}, "notes": ["Whether the gap is direct is judged in the zone of the magnetic cell, which is twice as large as the crystal's primitive cell and folds its bands.", "If this gap lies between the filled and the empty d levels of Co, HSE06 may overstate it, since in pyrite it sets such levels over 1 eV farther apart than GW does (Zhang and Jiang, 2021, Front. Chem. 9, 747972).", "Spin–orbit coupling, which is left out, may change this gap.", "An atomic sphere holds only a third to three quarters of a 4d or 5d ion's spin.", "The remaining notes are on the crystal's structure and ground state.", "The magnetic orders were compared without spin–orbit coupling, which is strong on Ir, and can change which is lowest.", "r²SCAN+U can choose the wrong magnetic order, or give one to a crystal that really has none."], "caution": "Some of these results are doubtful; see the notes after them.", "structure": {"cell": {"a": 5.078, "c": 5.385}, "sites": [["Co", "1a", 0, 0, 0], ["Ac", "1d", "1/3", "2/3", 0.5], ["Ir", "1e", "2/3", "1/3", 0], ["O", "6l", 0.3295, 0.0401, 0.8027]], "relaxed_in": "r²SCAN+U (U = 2.3 eV on Co)", "starting_structure": "a calculated one from the Alexandria database"}, "values": {"band_gap_eV": 1.59, "gap_type": "indirect", "least_direct_gap_eV": 1.89, "band_gap_with_spin_orbit_eV": null, "sizes_of_the_largest_moments_within_atomic_spheres_μB": {"Ir": 1.18, "O": 0.19}}, "ground_state": {"method": "r²SCAN+U", "program": "dft", "energy_above_hull_meV_per_atom": 1, "band_gap_eV": 0.46, "band_gap_with_spin_orbit_eV": 0.42, "magnetic_order": "antiferromagnetic"}, "notes_on_the_results": {"notes": ["HSE06 can hold up moments and open a false gap in a compound of a 4d or 5d metal that is really a metal, as many ruthenates and molybdates are.", "HSE06 with spin–orbit coupling isn't set up here for magnets. The change that the coupling makes in r²SCAN+U would leave a gap of 1.55 eV, but what it does to this partly filled shell there needn't hold in HSE06."]}, "run_times": {"this_property": ["HSE06 single point with band energies (18 atoms, 32 k-points, bands at 3 k-points, spin-polarised): 97 s on 32 vCPUs (Intel Xeon)."]}}